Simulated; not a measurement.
{"formula": "Mg2SiO4", "space_group": "Fd-3m", "property": "point defect", "of": {"defect": "P on Si's site"}, "method": {"name": "HSE06 supercell at one k-point, with the atoms held where r²SCAN left them after a search in PBEsol, and corrected for its size", "program": "VASP 6.6.1, with our DFT code for the band gap and the permittivities, and pydefect 0.10.1 for the correction", "known_error": "Twenty donors' levels were 0.13 eV from measured ones on average, but the eight deeper than 0.1 eV were 0.3 off and the worst 1.2."}, "notes": ["Charges from +1 to −1 were calculated, in a supercell of 84 atoms whose images lie 9.9 Å apart. There, at one mean-value k-point, away from Γ, VASP relaxed eleven defect structures with PBEsol, and then, with r²SCAN, the best at each charge that the defect held. A relaxation stops, often at its first step in the second functional, once it is predicted to gain under 4 meV more in the first or 8 meV in the second, and that gain is counted. One that runs out of steps may have up to 50 meV left. The size correction (after Kumagai and Oba) uses a static permittivity of 7.5.", "Only the nearest neighbours are listed, so longer bonds may be left out.", "The remaining notes are on the crystal's structure and ground state.", "A real form can lie above another if it is made at high pressure or temperature. DFT can also misrank two forms, as r²SCAN puts rutile above anatase, and hcp Co above bcc.", "The gap in r²SCAN is typically 20 to 30% too narrow, by our tests."], "caution": "Some of these results are doubtful; see the notes after them.", "structure": {"origin_choice": 2, "cell": {"a": 8.061}, "sites": [["Mg", "16c", 0, 0, 0], ["Si", "8b", 0.375, 0.375, 0.375], ["O", "32e", 0.2558, 0.2558, 0.2558]], "relaxed_in": "r²SCAN", "starting_structure": "a calculated one from the Materials Project"}, "values": {"host_band_gap_eV": 6.98, "stable_charges": null, "transition_levels": [{"charges": "+1/-1", "above_valence_band_eV": null, "below_conduction_band_eV": null}]}, "ground_state": {"method": "r²SCAN", "program": "our DFT code", "energy_above_hull_meV_per_atom": 55, "magnetic_order": "none"}, "notes_on_the_results": {"notes": ["VASP then ran HSE06 on three of the defect's structures and on the perfect cell, with the atoms held. Those are the states that were stable in r²SCAN or might become so, and the hybrid hasn't tested any other charge. The valence-band top is the perfect cell's highest level, moved by r²SCAN's step from its k-point to the true top, and the gap of 7.0 eV is HSE06's by our DFT code.", "As the Fermi level rises through the gap, the defect's charge seems to go from +1 to −1. (+1/−1) isn't settled: at a charge of 0, the study in r²SCAN, with self-interaction taken out, traps its electron, and the hybrid binds it less than that study does, and by under 0.6 eV if at all, on a structure from that study. Whatever that state's energy, the charges +1 and −1 cross 6.21 eV above the valence-band top and 0.77 eV below the conduction-band bottom, so the donor level is at least that deep. The charge of −1 may not be stable at all, since the state at a charge of 0 may lie lower.", "Counting from the valence-band top, the study from r²SCAN's energies, in the same gap, has (+1/0) at 5.77 eV; (0/−1) unsettled at 6.69 eV. That study's energy at a charge of 0 isn't plain r²SCAN's, whose self-interaction tends to spread a carrier. The trapped electron's energy is taken from its orbital, as calculated in the same structure without that carrier. Not all of that study's levels are settled.", "At a charge of +1, it has 4 O at 1.57 Å, where Si had 4 O at 1.66 Å. At a charge of −1, it has 3 O at 1.61 Å, where Si had 4 O at 1.66 Å (of which 1 O is now 3.00 Å away), and lies 1.0 Å off the site.", "With self-interaction taken out, the study in r²SCAN traps an electron 1.21 eV from the conduction-band bottom, at a charge of 0. Methods can differ by half an eV or more on such a carrier, even on one structure.", "These further numbers aren't settled. A state at a charge of 0 isn't counted, since a carrier is bound less than in r²SCAN with its self-interaction taken out. If it is counted, then by HSE06's own states, at +1, 0 and −1, the metastable (+1/0) lies 0.03 eV below the conduction-band bottom.", "HSE06 often makes so wide a gap too narrow, by a few tenths of an eV or, in the widest, by over 2 eV, so levels may lie further from one edge or both than is given, and one just inside the true gap may be missed.", "The remaining notes are on the crystal's structure and ground state.", "The crystal lies 55 meV per atom above another structure of this formula, a measured one (COD 9014297) in space group Pnma."]}, "run_times": {"this_property": ["Our DFT code, r²SCAN single point (14 atoms, 4×4×4 k-mesh): 2 s on 4 vCPUs (AMD EPYC 9R45).", "Our DFT code, HSE06 single point with band energies (14 atoms, 4×4×4 k-mesh, bands at 1 k-point): 18 s on 16 vCPUs (AMD EPYC).", "Our DFT code, r²SCAN single point with band energies (14 atoms, 5×5×5 k-mesh, bands at 4 k-points): 6 s on 4 vCPUs (AMD EPYC).", "Our DFT code, r²SCAN DFPT Γ-point phonons, permittivity and Born charges with their ground state (14 atoms, 4×4×4 k-mesh, further k-points of its own for the field's response): 22 s on 4 vCPUs (AMD EPYC 9R45).", "pydefect, finite-size charge corrections, 17 runs: 2 to 3 s each on 4 vCPUs (AMD EPYC), summing to 38 s.", "Its runs, timed or not, include those on the perfect crystal, and the semilocal search for the defect's structures."]}}